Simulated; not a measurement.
{"formula": "CaWSbO6", "space_group": "C2/c", "property": "orbital make-up of the electronic states", "method": {"name": "r²SCAN+U (U = 3 eV on W), with Löwdin's projections of the states", "program": "our DFT code", "known_error": "In our tests on eleven compounds of Cr to Ni, VASP's U, which acts on other orbitals than our DFT code's, gave the d states 1 to 9 points more of the valence edge, in one made the lowest empty state another band's, and moved the d states' centre up by up to 0.4 eV and the anion's p down by up to 0.6 in the five where those were compared, while another choice of orbitals often changes a share by 10 to 60% of itself."}, "notes": ["Our DFT code projects the states on free atoms' orbitals, made orthogonal by Löwdin's method, and our own script averages over energy, so counts and shares are approximate.", "A shell's centre is the mean energy of the middle 80% of its filled states, over all its element's atoms, and its marks are the means around their 10% and 90% points. Its count includes its share of the bonds, so a formally empty shell has one too.", "What a shell has below the lowest energy that is counted, as in the 2s bands of N, O and F, is left out, so its count can be short.", "Energies are from the valence-band top, and states are counted down to −12 eV, or −17 for Sb 5s. A shell may have gaps between its marks, so its centre is a mean and needn't be a level. Weight in a distant band can pull a mark far out, and the centre too.", "The U lowers the filled states of the shell that it acts on and raises the empty ones, so these figures depend on its size.", "The shares of the highest filled and the lowest empty state are means over any states that are degenerate with them. Those within 0.3 eV can differ, since a flatter band nearby can outweigh that state.", "The rest of the states lies in shells that aren't named, such as most elements' outer s, or in no orbital, as between the atoms. Most metals' empty p shells aren't projected on, so their neighbours' counts and shares take in part of that weight.", "The empty d shell of Ca is projected on for the shares, and not for the counts.", "The d shell of Ca is wide enough to take in part of the neighbours' states, so its weight in the filled states can be too high.", "These states are calculated without spin–orbit coupling, which would split Sb 5p and W 5d.", "The remaining notes are on the crystal's structure and ground state.", "The gap in r²SCAN+U may be too narrow, but a U on Mo or W can also open a gap in a crystal that is really a metal.", "The magnetic orders were compared without spin–orbit coupling, which is strong on W, and can change which is lowest.", "r²SCAN+U can choose the wrong magnetic order, or give one to a crystal that really has none.", "A U can give moments to a compound with one d electron that really has none, as it does the metal SrVO₃, and VO₂, whose ions really pair.", "With a U, an order of the d orbitals can distort a crystal far more than it really does."], "caution": "The crystal's structure or ground state is in some doubt; see the notes after the results.", "values": {"filled_shells": {"W 5d": {"electrons_per_atom": 3.2, "centre_eV": -5.04, "lower_mark_eV": -7.1, "upper_mark_eV": -0.5}, "Sb 5s": {"electrons_per_atom": 0.7, "centre_eV": -9.27, "lower_mark_eV": -9.7, "upper_mark_eV": -4.8}, "Sb 5p": {"electrons_per_atom": 1.0, "centre_eV": -6.39, "lower_mark_eV": -7.2, "upper_mark_eV": -4.1}, "O 2p": {"electrons_per_atom": 5.0, "centre_eV": -4.18, "lower_mark_eV": -6.9, "upper_mark_eV": -2.5}}, "shares_within_0.3_eV_of_the_valence_band_top_percent": {"W 5d": 50, "O 2p": 41, "Sb 5s": 4, "Sb 5p": 1, "Ca 3d": 1, "the rest": 4}, "shares_within_0.3_eV_of_the_conduction_band_bottom_percent": {"W 5d": 57, "O 2p": 24, "Sb 5s": 13, "Ca 3d": 2, "Sb 5p": 1, "the rest": 3}, "shares_of_the_highest_filled_state_percent": {"W 5d": 49, "O 2p": 43, "Sb 5s": 3, "Sb 5p": 2, "the rest": 3}, "shares_of_the_lowest_empty_state_percent": {"W 5d": 59, "O 2p": 18, "Sb 5s": 13, "Ca 3d": 4, "Sb 5p": 1, "the rest": 4}}, "structure": {"cell": {"a": 5.225, "b": 9.323, "c": 9.883, "beta": 90.68}, "sites": [["Ca", "4a", 0, 0, 0], ["W", "4e", 0, 0.3355, 0.25], ["Sb", "4e", 0, 0.662, 0.25], ["O", "8f", 0.1256, 0.4966, 0.1405], ["O", "8f", 0.1848, 0.1818, 0.1416], ["O", "8f", 0.1886, 0.1883, 0.6435]], "relaxed_in": "r²SCAN+U (U = 3 eV on W)", "starting_structure": "a calculated one from the Alexandria database"}, "ground_state": {"method": "r²SCAN+U", "program": "our DFT code", "energy_above_hull_meV_per_atom": 125, "magnetic_order": "antiferromagnetic"}, "notes_on_the_results": {"notes": ["The remaining notes are on the crystal's structure and ground state.", "The crystal's relaxation began in space group P-31c with 18 atoms in the primitive cell, and didn't keep that symmetry.", "The electrons with a U may settle in several states, and this is the lowest that a search found in this cell."]}, "run_times": {"this_property": ["Our DFT code, r²SCAN+U single point with density of states, 2 runs (36 atoms, 45 k-points, 396-point k-mesh for the density of states, spin-polarised): 6.2 to 8.4 min each on 16 vCPUs (AMD EPYC).", "Of these, the runs added for the analysis of the shells (methods run: r²SCAN+U) used 99 vCPU-minutes.", "Of these, the runs added for the analysis of the band edges (methods run: r²SCAN+U) used 2.2 vCPU-hours.", "A calculation may also rest on runs that weren't added for it."]}}